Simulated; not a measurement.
{"formula": "Na3PtPu3S8", "space_group": "R-3m", "property": "magnetic ground state among collinear orders", "method": {"name": "r²SCAN", "program": "dft", "known_error": "On compounds of Ce, Yb and the actinides in our tests, it told rightly whether a magnet has a net moment or is an antiferromagnet in 29 of 41, and gave moments to 30 of 43 that have no magnetic order."}, "notes": ["The moments are spins alone, and a site's is that within a sphere whose radius is about 0.4 of its atom's shortest bond.", "A label such as S1 counts that element's sites, in the structure's order.", "The values with spin–orbit coupling rest on a further run, with no atom moved and the spins started along c. All the others leave it out. A small change in an actinide's spin doesn't show that the coupling matters little.", "A partly filled 5f shell has several states in r²SCAN, and a calculation can end in one that is up to 0.1 eV per atom above the lowest, with another gap and another ranking of the magnetic orders.", "The moments on plutonium are the spins alone, without the orbital moment, which opposes the spin and is usually as large or larger. The real moments on plutonium, and their order, may be quite different, or they may vanish. With five 5f electrons plutonium's real moment is about 1 μB at most, and with six it is zero, so a larger spin here doesn't mean a larger real moment.", "r²SCAN puts the filled 5f levels of plutonium too high and the empty ones too low, so the real gap may be much wider than r²SCAN's.", "The ground state's two gaps alone don't show whether spin–orbit coupling has inverted the bands."], "caution": "Some of these results are doubtful; see the notes after them.", "values": {"magnetic_order": "ferromagnetic", "kind_of_order_is_decided_in_this_method": false, "net_moment_μB_per_formula_unit": 15.0, "magnetisation_T": 0.48, "site_moments_μB": {"Pt": 0.09, "Pu": 4.7, "S1": -0.08, "S2": -0.04}, "with_spin_orbit": {"sizes_of_spin_moments_μB": {"Pu": 4.51}, "net_spin_moment_μB_per_formula_unit": 14.54}, "without_it_on_the_same_k_points": {"sizes_of_spin_moments_μB": {"Pu": 4.7}, "net_spin_moment_μB_per_formula_unit": 15.0}, "list_of_orders": [{"order": "parallel spins", "energy_meV_per_magnetic_atom": 0}, {"order": "spins opposed in none of the Pu–Pu pairs at 3.96 Å and all at 7.04 Å", "energy_meV_per_magnetic_atom": 0.2}, {"order": "spins opposed in 1/3 of the Pu–Pu pairs at 3.96 Å and 2/3 at 7.04 Å", "energy_meV_per_magnetic_atom": 16.1}, {"order": "spins opposed in 1/3 of the Pu–Pu pairs at 3.96 Å and 5/6 at 7.04 Å", "energy_meV_per_magnetic_atom": 16.2}]}, "structure": {"cell": {"a": 7.923, "c": 19.965}, "sites": [["Na", "9d", 0.5, 0, 0.5], ["Pt", "3a", 0, 0, 0], ["Pu", "9e", 0.5, 0, 0], ["S", "6c", 0, 0, 0.2554], ["S", "18h", 0.1474, 0.8526, 0.0701]], "relaxed_in": "r²SCAN", "starting_structure": "a calculated one from the Alexandria database"}, "ground_state": {"method": "r²SCAN", "program": "dft", "energy_above_hull_meV_per_atom": 64}, "notes_on_the_results": {"notes": ["By their coarse meshes of k-points, the list's energies can be several meV off.", "The magnetic order is undecided, since the lowest states are too close to rank with confidence. One of them has opposed spins and no net moment, and the values are for another.", "This is the lowest state found from eight collinear starts. The list's distances and energies, per Pu, are from rougher runs with fewer k-points, on the structure relaxed from parallel spins. With the full k-points, and relaxed only where that promised a gain, the best other state lies 0.2 meV per Pu higher. The gap depends on the order: in r²SCAN and on the same k-points, another state, with opposed spins and no net moment, has a gap that is 0.06 eV wider. The list leaves out further states, from +33 up."]}}